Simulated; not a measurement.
{"formula": "FeOCl", "space_group": "Pmmn", "property": "relaxed structure and ground state", "method": {"name": "r²SCANh", "program": "dft", "in_general": "The crystal is relaxed with density functional theory in a plane-wave PAW code, using r²SCANh, a hybrid of r²SCAN with a tenth of exact exchange, with spin. DFT starts from a learned potential's guess (PET-MAD or PET-OMat) where that lies near the starting structure, and from the starting structure too where the guess goes far. A few collinear magnetic orders are tried wherever a moment survives, and the relaxation keeps the starting symmetry unless such an order lowers it. All this is at 0 K, for perfectly ordered crystals, without zero-point energy, spin–orbit coupling, a Hubbard U or long-range dispersion forces. Here r²SCAN relaxes each crystal first and searches its magnetic orders. r²SCANh then relaxes it again on a coarser k-mesh, and its energy is corrected to the usual mesh by the change that r²SCAN shows between the two. That leaves an error of about 2 meV per atom in an insulator, and up to 20 in a metal. Where both functionals give a crystal no moments and a gap of over 0.15 eV, and r²SCAN shows that the coarser mesh displaces its structure, that is corrected in the same way."}, "structure": {"origin_choice": 2, "cell": {"a": 3.311, "b": 3.755, "c": 8.177}, "sites": [["Fe", "2a", 0.25, 0.25, 0.1105], ["O", "2b", 0.25, 0.75, 0.0452], ["Cl", "2b", 0.25, 0.75, 0.6817]], "relaxed_in": "r²SCANh", "starting_structure": "a measured one from the Crystallography Open Database", "before_relaxation": {"space_group": "Pmmn", "origin_choice": 2, "cell": {"a": 3.302, "b": 3.78, "c": 7.917}, "sites": [["Fe", "2a", 0.25, 0.25, 0.1157], ["O", "2b", 0.25, 0.75, 0.0483], ["Cl", "2b", 0.25, 0.75, 0.67]]}}, "values": {"volume_Å3_per_atom": 16.95, "density_g_per_cm3": 3.5, "formation_energy_eV_per_atom": -1.553, "band_gap_eV": 2.69, "least_direct_gap_eV": 2.79, "magnetic_order": "antiferromagnetic", "net_spin_moment_μB_per_formula_unit": 0.0, "largest_atomic_spin_moment_μB": 3.88}, "measured": ["Measured at an unlisted temperature: a = 3.302 Å, b = 3.780 Å and c = 7.917 Å (Lind, Acta Crystallographica B 26, 1058, 1970; COD 2106381). The relaxed volume is 2.9% larger. In the measured cell, the relaxed fractional coordinates put every atom within 0.10 Å of its measured place."], "notes_on_the_results": {"notes": ["Relaxed FeOCl: space group Pmmn, 6 atoms in the primitive cell, 16.95 Å³ per atom, 3.50 g/cm³", "Neighbours: Fe has 4 O (2 at 1.95 and 2 at 2.09 Å) and 2 Cl at 2.37 Å [FeO₄Cl₂ octahedron, angles 80 to 105°]. O has 4 Fe (2 at 1.95 and 2 at 2.09 Å). Cl has 2 Fe at 2.37 Å (89° apart). The shortest Fe–Fe distance is 3.09 Å.", "The strongest bonds, judged by their lengths, form layers, and the shortest contact between those is Cl–Cl at 3.89 Å.", "Formation energy: −1.553 eV per atom, from ferromagnetic bcc Fe (space group Im-3m), O₂ molecules and Cl₂ molecules.", "Magnetism: antiferromagnetic, with no net moment. Spins are opposed in half of the Fe–Fe pairs at 3.09 Å and in all at 3.31 Å. The spins form alternating (110) layers, 2.5 Å apart. The pairs that O bridges at over 140° are Fe–O–Fe at 3.76 Å (148°), all opposed. The moments within atomic spheres, whose radii are about 0.4 of each atom's shortest bond and so grow with it, are Fe ±3.88 μB. r²SCAN searched the magnetic orders from nine collinear starts, and its best with opposed spins was then relaxed in r²SCANh, as were parallel spins. In r²SCANh it lies 109 meV per Fe below them. In r²SCAN itself, the best order with opposed spins lies 176 meV per Fe below parallel spins.", "This order strains the crystal by up to 0.5%, which is averaged out in the structure above.", "r²SCAN had relaxed the crystal to 16.88 Å³ per atom.", "Band gap (r²SCANh): 2.69 eV, indirect. The least direct gap is 2.79 eV. That is in the zone of the magnetic cell, which is twice as large as the crystal's primitive cell and folds its bands. On this structure r²SCAN's gap is 1.35 eV, and its least direct gap is 1.45 eV."]}, "run_times": {"this_calculation": ["r²SCAN single point, 17 runs: from 3 s (6 atoms, 120 k-points, light settings) to 66 s (12 atoms, 72 k-points, spin-polarised, light settings) on 4 vCPUs, summing to 6.5 min.", "r²SCAN single point, 2 runs (spin-polarised): 13 s (12 atoms, 192 k-points) and 19 s (24 atoms, 32 k-points, light settings) on 16 vCPUs.", "r²SCAN relaxation (6 atoms, 180 k-points, spin-polarised, 11 steps): 83 s on 4 vCPUs (Intel Xeon).", "r²SCAN relaxation, 5 runs (spin-polarised): from 19 s (12 atoms, 192 k-points, 2 steps) to 1.9 min (12 atoms, 40 k-points, 14 steps) on 16 vCPUs (Intel Xeon), summing to 4.5 min.", "r²SCANh single point, 4 runs (spin-polarised): from 51 s (6 atoms, 64 k-points) to 1.7 min (12 atoms, 32 k-points) on 16 vCPUs, summing to 4.7 min.", "PBEsol+U single point, 2 runs (spin-polarised): 3 s (12 atoms, 12 k-points) and 3 s (6 atoms, 30 k-points) on 4 vCPUs (Intel Xeon).", "r²SCANh relaxation, 2 runs (spin-polarised): 3.6 min (6 atoms, 64 k-points, 5 steps) and 11 min (12 atoms, 32 k-points, 6 steps) on 16 vCPUs (AMD EPYC).", "r²SCAN single point with band energies, 3 runs (12 atoms, 192 k-points, spin-polarised): from 16 s (bands at 15 k-points) to 38 s (bands at 124 k-points) on 16 vCPUs, summing to 72 s.", "r²SCANh single point with band energies (12 atoms, 40 k-points, bands at 5 k-points, spin-polarised): 2.8 min on 16 vCPUs (Intel Xeon).", "Together these used 8.0 vCPU-hours."]}}